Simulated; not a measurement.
{"material": "amorphous Ta₆₁Sr₃₉ oxide", "nominal_atomic_percent": {"O": 65.69, "Sr": 13.38, "Ta": 20.93}, "how_its_cells_were_made": "The learned potential PET-MAD-S 1.6 cooled 6 melts of about 97 atoms (starting temperature 4300 to 4400 K) at 95 to 97 K/ps, with its pressure corrected to DFT's, to 45% of their starting temperature, and then to 300 K in a few ps. VASP, in r²SCAN+rVV10 without spin, then relaxed each glass's atoms and volume at 0 K. Springs kept the hot anions from pairing. So fast a quench leaves more disorder than a real glass has, and the composition may really crystallise or unmix.", "cell": "Number 5 of 6. One cell's values scatter about the glass's.", "atoms_in_the_cell": {"O": 63, "Sr": 13, "Ta": 20}, "structure": {"method": "A learned potential's quench, last relaxed in r²SCAN+rVV10 by our DFT code.", "cubic_cell_side_angstrom": 11.214, "positions_angstrom": {"O": [[7.6, 1.21, 3.8], [9.0, 7.24, 6.89], [3.57, 0.18, 10.65], [9.52, 9.21, 1.73], [4.07, 9.14, 1.44], [10.06, 5.23, 4.28], [0.38, 7.59, 5.65], [1.47, 1.13, 9.0], [7.46, 7.43, 0.12], [6.44, 3.05, 2.09], [1.13, 9.61, 2.72], [2.6, 10.84, 5.42], [7.72, 5.44, 2.52], [4.01, 4.11, 1.93], [0.96, 4.8, 5.95], [2.74, 3.63, 8.89], [5.98, 9.81, 11.12], [1.15, 7.24, 8.11], [10.17, 1.06, 1.95], [3.78, 0.85, 7.88], [4.77, 2.57, 10.27], [3.89, 0.91, 2.23], [1.66, 10.01, 8.13], [10.52, 7.32, 10.15], [7.11, 3.17, 9.22], [5.47, 5.12, 4.05], [7.47, 3.73, 5.27], [6.34, 8.59, 8.23], [10.49, 10.2, 4.71], [4.88, 1.8, 4.6], [10.84, 10.22, 10.24], [11.07, 3.18, 8.22], [9.14, 0.83, 8.6], [0.15, 0.73, 6.9], [3.6, 8.58, 6.77], [2.56, 6.87, 4.69], [6.07, 7.98, 5.22], [10.62, 2.46, 5.01], [1.27, 2.45, 2.33], [5.19, 6.83, 1.9], [10.64, 1.76, 10.32], [0.11, 7.15, 2.74], [1.63, 4.91, 3.25], [8.24, 9.78, 6.22], [2.11, 2.23, 6.15], [5.34, 10.62, 6.07], [9.48, 4.65, 9.86], [8.32, 2.29, 11.12], [5.0, 3.22, 6.95], [5.86, 10.62, 2.78], [10.47, 9.53, 7.81], [3.4, 5.81, 7.17], [10.43, 3.89, 1.26], [4.74, 7.27, 10.26], [1.87, 2.68, 0.04], [6.76, 5.37, 7.52], [6.19, 4.68, 0.16], [8.83, 3.15, 7.4], [6.79, 1.43, 6.95], [1.92, 8.54, 10.43], [6.16, 1.01, 0.85], [1.82, 5.41, 0.45], [9.36, 7.97, 4.35]], "Sr": [[9.48, 6.35, 1.09], [8.89, 3.27, 3.26], [8.43, 10.92, 0.46], [3.99, 9.37, 9.12], [8.1, 6.78, 9.04], [4.74, 5.04, 9.05], [2.17, 7.68, 1.41], [4.11, 9.16, 4.16], [7.7, 6.18, 4.96], [0.75, 5.13, 9.42], [1.05, 0.61, 3.8], [3.53, 4.36, 5.18], [8.94, 0.85, 5.88]], "Ta": [[5.95, 1.27, 3.01], [2.95, 2.06, 9.8], [5.9, 5.06, 2.3], [2.06, 0.25, 7.04], [0.44, 8.55, 9.37], [6.48, 9.18, 6.52], [11.11, 2.24, 0.94], [9.89, 8.63, 6.13], [0.45, 6.04, 4.34], [10.88, 0.27, 8.85], [5.72, 7.95, 0.41], [7.01, 3.6, 7.02], [10.61, 9.0, 3.16], [2.22, 4.06, 1.65], [0.42, 3.04, 6.42], [2.41, 7.22, 6.57], [4.57, 10.92, 0.97], [6.47, 2.84, 11.15], [5.05, 1.35, 6.43], [9.15, 2.93, 9.32]]}}, "density": {"method": "The volume that VASP's r²SCAN+rVV10 gave after the learned potential's quench.", "known_error": "It was 4% from the measured density (root mean square) in 45 oxide glasses and dense films.", "g_per_cm3": 6.79}, "thermal_conductivity": {"method": "Calculated by the harmonic theory of Allen and Feldman, in r²SCAN+rVV10 without spin, by our plane-wave PAW DFT code. That relaxed the cell's atoms again at its volume, to 0.003 eV/Å, and found its force constants by perturbation theory, at 500 eV and Γ. They were interpolated to 4×4×4 wavevectors, with the long-ranged forces of the Born charges. A mode's diffusivity sums its couplings to the others by the heat flux, and we gave that sum's delta function a Gaussian's standard deviation of 0.99 meV, which is four spacings of the lower half of the modes. The modes have Bose–Einstein statistics, and the structure is frozen at every temperature. Anharmonicity, the long free paths of sound waves, any electrons' heat and a film's interfaces are left out.", "known_error": "It usually reads low, and it failed its check on films. For about 55 bulk oxide glasses at room temperature, it gave a median 0.8 of the measured value, and 0.65 to 1.1 for eight in ten. About a quarter of those were measured as diffusivities, which we multiplied by our own heat capacities. For 19 oxide and nitride films the median was 0.8 too, but that range was 0.5 to 1.6, and it predicted the changes between one laboratory's films no better than assuming none. In–Zn and In–Ga–Zn oxides read 0.45 to 0.75, and no oxide of Hf or Zr could be checked. Other temperatures are nearly unchecked, and the cold values can be much lower still, as Si₃N₄'s was at 100 K.", "at_300_k_w_per_m_k": 0.605, "along_x_y_and_z_at_300_k_w_per_m_k": [0.596, 0.627, 0.592], "by_temperature_w_per_m_k": {"100 K": 0.358, "150 K": 0.456, "200 K": 0.522, "250 K": 0.57, "300 K": 0.605, "400 K": 0.65, "500 K": 0.676, "600 K": 0.692}}, "dielectric_response": {"method": "Perturbation theory in r²SCAN+rVV10 by our DFT code, on a shifted 2×2×2 mesh, with the ions' part from the harmonic modes at Γ. One soft mode can dominate that part in a cell.", "known_error": "These weren't themselves checked against measurements. In 356 oxide cells both constants were a median 2% above those of a method in VASP, whose static constant erred by about 25% against measured oxides. That one was 1.6 to 1.8 times too high for five of nine films with much La or Zr, and only 0.4 to 0.6 of the four highest measured constants, those of Nb₂O₅, SrTa₂O₆, LaLuO₃ and a bismuth borate.", "electronic_dielectric_constant": 3.67, "static_dielectric_constant": 14.4, "mean_born_charges_e": {"O": -2.18, "Sr": 2.67, "Ta": 5.14}}, "run_times": ["r²SCAN+rVV10 relaxation, perturbation theory with a field and Allen–Feldman sums in our DFT code (96 atoms): 614 s on 16 vCPUs (AMD EPYC)."]}